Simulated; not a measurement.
{"formula": "Na2Ca3NpO6", "space_group": "C2/m", "property": "effective masses", "method": {"name": "r²SCAN without spin–orbit coupling or phonons, as the bare bands' conductivity masses, averaged over each edge's carriers at 300 K", "program": "The DFT code and BoltzTraP2 26.3.1"}, "notes": ["A carrier's mass is the harmonic mean over directions.", "The distance to the next band is the least at one k-point, among the states within 0.1 eV of the edge.", "The masses are averaged over magnetic domains.", "The moments are held in their order, which a real crystal may have lost at 300 K. Another order, even of nearly the same energy, can halve or double a heavy mass.", "Values are capped at 50 mₑ. A heavier mass is only rough, and the interpolation's noise can make it far too light.", "In reality an actinide's 5f bands are much changed by spin–orbit coupling and by correlation, which are left out, so the figures for any edge that is made of them are only a rough guide.", "The remaining notes are on the crystal's structure and ground state.", "A partly filled 5f shell has several states in r²SCAN, and a calculation can end in one that is up to 0.1 eV per atom above the lowest, with another gap and another ranking of the magnetic orders.", "The ground state's moments on neptunium are the spins alone, without the orbital moments that spin–orbit coupling brings. The real moments on neptunium, and their order, may be quite different, or they may vanish.", "r²SCAN puts the filled 5f levels of neptunium too high and the empty ones too low, so the real gap may be much wider than r²SCAN's, as it was by 1.5 to 2 eV in our tests of three dioxides.", "With spin–orbit coupling a gap in r²SCAN is usually too narrow, so it needn't be nearer the real one than the gap without.", "r²SCAN can choose the wrong magnetic order, or give one to a crystal that really has none."], "caution": "Some of these results are doubtful; see the notes after them.", "structure": {"cell": {"a": 5.88, "b": 10.149, "c": 5.854, "beta": 109.45}, "sites": [["Na", "4g", 0, 0.1655, 0], ["Ca", "2c", 0, 0, 0.5], ["Ca", "4h", 0, 0.3266, 0.5], ["Np", "2b", 0, 0.5, 0], ["O", "4i", 0.2788, 0, 0.2484], ["O", "8j", 0.2398, 0.3455, 0.2555]], "relaxed_in": "r²SCAN", "starting_structure": "a calculated one from the Alexandria database"}, "values": {"electron_mass_mₑ": 41, "electron_masses_by_direction_mₑ": {"at 7° from [101]": 25, "along b": 43, "at 7° from [10−1]": "over 50"}, "electron_density_of_states_mass_mₑ": 18, "effective_density_of_conduction_states_at_300_K_per_cm3": 1.9e+21, "distance_to_the_next_conduction_band_of_its_spin_eV": 0.05, "hole_mass_mₑ": 37, "hole_masses_by_direction_mₑ": {"along [101]": 15, "along b": "over 50", "along [10−1]": "over 50"}, "hole_density_of_states_mass_mₑ": 21, "effective_density_of_valence_states_at_300_K_per_cm3": 2.5e+21, "distance_to_the_next_valence_band_of_its_spin_eV": 0.0}, "ground_state": {"method": "r²SCAN", "program": "dft", "energy_above_hull_meV_per_atom": 0, "magnetic_order": "antiferromagnetic"}, "notes_on_the_results": {"notes": ["Electrons: 24.6 mₑ at 7° from [101], 43.1 along b and 98 at 7° from [10−1], with a harmonic mean of 40.5. Their density-of-states mass, with all bands and valleys, is 17.9 mₑ. At the edge's own wavevector, the next band of its spin lies 0.16 eV higher. Among the states within 0.1 eV of the edge, that vertical distance falls to about 0.05 eV.", "Holes: 15.4 mₑ along [101], 90 along b and 170 along [10−1], with a harmonic mean of 36.7. Their density-of-states mass, with all bands and valleys, is 21.2 mₑ. At the edge's own wavevector, the next band of its spin lies 0.06 eV lower. Among the states within 0.1 eV of the edge, that vertical distance falls to zero.", "The gap of these bands, 1.74 eV, is well under HSE06's, 3.73, so their edges may be other states than the real ones, or have other shapes.", "The magnetic cell is twice as large as the crystal's primitive cell. That folds the bands, so the next band can be the same one, brought from another wavevector."], "on_the_method": {"known_error": "We have no test on magnets or on bands as narrow as its electrons' and holes', whose masses depend strongly on the functional, and whose real carriers often hop as small polarons."}}, "run_times": {"this_property": ["r²SCAN single point with band energies, 4 runs (24 atoms, 140 k-points, spin-polarised): from 11 min (bands at 76 k-points) to 20 min (bands at 320 k-points) on 16 vCPUs (Intel Xeon), summing to 59 min.", "BoltzTraP2, band interpolation and Boltzmann transport (24 atoms, 16 bands, 299 irreducible k-points): 6 s on 4 vCPUs (AMD EPYC).", "Together these used 16 vCPU-hours."]}}